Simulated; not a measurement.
{"film": "amorphous Ga–Zn oxide (Ga:Zn = 5:1)", "defect": "one added H", "method": "Plane-wave PAW DFT in VASP 6.6.1, with the potentials In_d, Ga_d_GW, Zn, O and H, at 450 eV, in a periodic amorphous cell of about 72 metal atoms, made self-consistent at the one k-point (¼, ¼, ¼). Each run begins with a rough one in PBEsol, which in a charged cell gives a BRMIX warning, as it starts from neutral atoms. Every run is a single point at a structure that r²SCAN relaxed in our DFT code, in a cell that a learned potential had quenched. A defect's structure is a minimum from a search about one site. It needn't be the lowest there, nor its charge the stable one. The cell has one defect for about 100 O, and a uniform background cancels any charge. Its O are matched to the perfect film's by the least movement, which also names any vacant site, and a distance from the defect is from the nearest of that site and its H. r²SCAN and LAK are meta-GGAs, and HSE06 is a screened hybrid. A shift is a core electron's binding energy, as XPS sees it, less its element's mean in the perfect cell. An initial-state shift has no hole, and is that of the depth of r²SCAN's 1s level, for the metals too. A shift with the hole comes from the cost in total energy of taking an electron from one atom's O 1s, In 3d, Ga 2p or Zn 2p shell and out of the cell, while the valence electrons relax, without spin, and the atoms and the other core electrons are held. That cost less the 1s level's depth is set against its mean over eight O, or two atoms of that metal, drawn at random from the perfect cell, and the difference is added to the initial-state shift. A defect's cell is aligned with the perfect one on the levels of the half of the atoms that lie furthest from the defect. The atoms described are any hydroxyl's O, the nearest metal to any H on metal and, where electrons are trapped, the nearby metal or pair of metals whose spheres gain most s electrons in r²SCAN. Beside an H, those must also match the metals that hold the electrons in our DFT code. If that leaves no O or no metal, the most changed one is added, which is that within 4 Å whose 1s level the defect moves most, up or down. In, Ga and Zn count as bonded to O within 2.65, 2.35 and 2.5 Å, and to H within 2.45, 2.2 and 2.25, and H to O within 1.3.", "film's_making": "The film is modelled by 8 cubic, periodic and stoichiometric cells of 174 atoms, with no surface and no hydrogen of their own. A learned potential cooled each from a melt, at 10 K/ps from 1,900 to 700 K, at no pressure. r²SCAN relaxed the cells to zero pressure, though a cube keeps a shear stress of about 1 GPa, and aged them: it put a vacancy (neutral, and +2) or a proton at each O, or a hydride beside each metal atom, relaxed, undid that and relaxed again, and kept any form that was over 0.04 eV lower with no O–O or metal–metal bond. A wider search can still find lower ones. A sputtered or ALD film isn't made so, and its structure may differ.", "known_errors": "An initial-state shift can have the wrong sign beside a defect: in our first 450 or so defects, r²SCAN's hole added 0.4 to 1.0 eV at a hydroxyl, and took 0.3 to 1.0 eV from a metal with trapped electrons, 0.2 ± 0.1 from a hydride's metal and 0.1 ± 0.2 from an O beside a vacancy. Beside a charged defect that was alone, with no free carriers, the shifts would be roughly 0.2 eV higher for each positive charge and lower for each negative one, which can be 100% of them, and that isn't added. The few drawn atoms leave the zero of the shifts with a hole unsure by about 0.04 eV, or 8% of a shift of 0.5 eV. In five defects' cells, a cutoff of 600 eV or four k-points moved r²SCAN's shifts by at most 0.01 eV, or 2% of their mean size. Between gases, such shifts were within about 5% of those of PySCF with all electrons, though each metal had only two or three gases. No larger cell was tried, and no second code has repeated a film.", "lab_check": "Against hydroxyls' measured O 1s shifts in eight crystalline hydroxides and oxyhydroxides, r²SCAN's were 14% (0.16 eV) off on average, mostly too small, which passes our bar of 25%. LAK's and HSE06's were 12% off. In amorphous InGaZnO₄, ZnGa₂O₄ and ZnAl₂O₄, seven separations of O 1s from a metal's line, less the same in that metal's own oxide, were 92% (0.23 eV) off in r²SCAN, which misses that bar, though the sources themselves scatter by 0.1 to 0.3 eV. The shifts of metal–metal bonds in GaSe and InSe had the right sign and were 33% too small, but are too few for a test. No shift at a vacancy or a hydride was checked.", "series": "XPS shifts: added H atoms in amorphous Ga–Zn oxide (Ga:Zn = 5:1)", "cell": {"name": "cell 7, site 167", "atoms_with_no_defect": "Ga60 Zn12 O102", "side_Å": 12.86, "film's_density_g/cm³": 5.2}, "charge": "−1", "hydrogen_is": "H on metal", "atoms_within_4_Å_of_the_defect_or_described_below,_by_their_numbers_in_this_cell,_xyz_in_Å": "H 174: 0.00 0.00 0.00; Ga 58: -0.48 1.17 0.89; Zn 68: 1.33 0.27 -1.50; O 87: -0.13 -0.35 -2.66; O 97: 0.37 -2.67 -0.10; O 138: 2.68 0.29 0.16; O 115: -2.21 -1.33 -1.10; O 167: -1.48 2.43 -0.02; O 122: -1.50 0.67 2.38; O 116: 0.85 -1.08 2.58; O 118: 0.74 2.49 1.38; Ga 30: -1.94 0.13 -2.33; O 143: 1.28 2.37 -1.50; Ga 27: 2.46 1.81 1.20; Ga 24: 0.55 -2.72 1.80; Ga 5: -1.26 -3.09 -1.08; Ga 25: -0.35 3.13 -1.84; Ga 16: -0.37 -0.15 3.68; O 154: 1.85 -2.07 -2.48; O 137: -1.58 2.02 -2.72; Ga 26: 1.95 -3.16 -1.02; Ga 13: -3.31 2.18 0.00; O 107: -3.58 0.98 -1.42", "about_this_form": ["This form came from a search for H on metal, which usually isn't the lowest at this charge: in r²SCAN a hydroxyl beside a metal–metal bond is often lower.", "The film doesn't go back once this defect is undone, so its changes include a lasting rearrangement."], "atoms": [{"line": "O 1s of atom 87", "is": "the most changed O within 4 Å", "neighbours_(and_how_many_O_each_metal_has)": "Ga at 1.90 Å (5 O), Ga at 1.95 Å (6 O), Zn at 1.97 Å (4 O)", "from_the_defect_Å": 2.69, "in_the_perfect_film": "Ga at 1.83 Å (4 O), Zn at 1.91 Å (5 O), Ga at 1.92 Å (5 O)", "moved_from_there_Å": 2.05, "initial-state_shift_in_r²SCAN_eV": -1.08, "of_which_the_change_from_the_perfect_film_eV": -0.91, "shift_with_the_hole_eV": {"r²SCAN": -1.31, "LAK": -1.32, "HSE06": -1.35}}, {"line": "Ga 2p of atom 58", "is": "the nearest metal to an H on metal", "neighbours": "O at 1.85, 1.86 and 1.88 Å; H at 1.55 Å; nearest metal Zn at 2.98 Å", "from_the_defect_Å": 1.55, "in_the_perfect_film": "O at 1.83, 1.83, 1.84 and 1.87 Å; nearest metal Zn at 2.92 Å", "moved_from_there_Å": 0.19, "initial-state_shift_in_r²SCAN_eV": 0.09, "of_which_the_change_from_the_perfect_film_eV": 0.28, "shift_with_the_hole_eV": {"r²SCAN": -0.03, "LAK": -0.07, "HSE06": -0.04}}], "other_atoms_within_4_Å": {"columns": "the atom (and its neighbours), its distance from the defect in Å, its initial-state shift in r²SCAN, and the change in that from the perfect film, in eV", "rows": ["Zn 68 (4 O and 1 H, was 5 O) 2.02 -0.09 0.00", "O 97 (Ga3) 2.70 0.43 0.23", "O 138 (Ga2Zn) 2.70 -0.21 -0.13", "O 115 (Ga3) 2.80 -0.22 0.13", "O 167 (Ga3Zn, was Ga2Zn) 2.84 0.14 0.59", "O 122 (Ga3) 2.90 0.45 -0.01", "O 116 (Ga2Zn) 2.92 0.01 0.07", "O 118 (Ga2Zn) 2.94 -0.15 0.13", "Ga 30 (5 O) 3.03 -0.49 -0.19", "O 143 (Ga2Zn) 3.08 -0.31 0.20", "Ga 27 (4 O) 3.28 -0.18 0.17", "Ga 24 (4 O) 3.31 0.22 0.16", "Ga 5 (5 O) 3.51 0.30 0.01", "Ga 25 (5 O, was 4 O) 3.65 -0.03 0.10", "Ga 16 (5 O) 3.70 0.07 0.12", "O 154 (Ga3, was Ga3Zn) 3.72 -0.30 -0.46", "O 137 (Ga3) 3.74 -0.12 -0.04", "Ga 26 (4 O, was 5 O) 3.85 0.18 0.00", "Ga 13 (4 O) 3.96 0.02 0.15", "O 107 (Ga3) 3.97 0.00 -0.23"]}, "initial-state_shifts_in_r²SCAN_of_the_cell's_102_O": {"mean_change_from_the_perfect_film_of_the_12_within_4_Å_eV": -0.04, "greatest_eV": {"here": 0.92, "at_the_same_sites_in_the_perfect_film": 0.88}, "number_over_+0.8_eV": {"here": 4, "at_the_same_sites_in_the_perfect_film": 3}}, "rough_addition_to_the_shifts_beside_the_defect_if_it_were_alone,_with_no_background_or_free_carriers,_as_a_point_charge_in_the_film's_calculated_static_permittivity_eV": -0.24, "mean_seconds_for_one_hole_on_16_vCPUs,_with_the_last_two_starting_from_r²SCAN's_orbitals": {"the start in PBEsol": 367, "r²SCAN": 483, "LAK": 450, "HSE06": 3345}, "run_times": ["r²SCAN ground state, with core levels and field gradients, in VASP, 2 runs (174 to 175 atoms): 573 to 826 s each on 16 vCPUs (AMD EPYC, Intel Xeon).", "single points with a core hole in r²SCAN, then LAK, then HSE06, in VASP, 2 runs (175 atoms): 4,107 to 5,187 s each on 16 vCPUs (AMD EPYC, Intel Xeon).", "LAK ground state, with core levels and field gradients, in VASP (175 atoms): 560 s on 16 vCPUs (AMD EPYC).", "HSE06 ground state, with core levels and field gradients, in VASP (175 atoms): 3,750 s on 16 vCPUs (Intel Xeon)."]}